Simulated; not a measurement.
{"formula": "HfZr2Se6", "space_group": "P-31m", "property": "refractive index and optical absorption", "method": {"name": "r²SCAN+rVV10 by independent particles, moved to HSE06's gap, without excitons, local fields, phonons or spin–orbit coupling", "program": "dft", "known_error": "In our tests on 54 crystals with direct gaps over 1.2 eV, it missed the refractive index measured below the gap by 3% on average, while Abbe numbers were about a quarter too high, and absorption near the edge was often only half the measured."}, "notes": ["Local fields would lower the index and the absorption most for light polarised perpendicular to its layers. In our tests on four layered semiconductors, that index less the one within the layers was 0.2 to 0.6 too high, so a large birefringence may be half the real one, and a small one many times too small or of the wrong sign.", "The onsets share the error of HSE06's gap. In our tests on 150 semiconductors to which it gave 1 to 4 eV, HSE06 missed the measured gap by 0.3 eV on average, and was up to about 1 eV too narrow in ionic ones.", "Coordinates of k are in the reciprocal axes of the conventional cell.", "The remaining notes are on the crystal's structure and ground state.", "With spin–orbit coupling a gap in r²SCAN+rVV10 is usually too narrow, so it needn't be nearer the real one than the gap without."], "caution": "Some of these results are doubtful; see the notes after them.", "structure": {"cell": {"a": 6.54, "c": 6.192}, "sites": [["Hf", "1a", 0, 0, 0], ["Zr", "2c", "1/3", "2/3", 0], ["Se", "6k", 0.3306, 0, 0.2528]], "relaxed_in": "r²SCAN+rVV10", "starting_structure": "a calculated one from the Alexandria database"}, "values": {"refractive_index_at_long_wavelengths": 3.18, "electronic_permittivity": 10.1, "refractive_index_at_589_nm": 4.57, "refractive_index_at_589_nm_by_polarisation": {"across c": 4.87, "along c": 3.9}, "birefringence_at_long_wavelengths": 0.512, "birefringence_at_589_nm": 0.968, "abbe_number": null, "onset_of_direct_absorption_at_1_per_μm_eV": 1.92, "onset_above_band_gap_eV": 0.9, "onset_of_direct_absorption_at_10_per_μm_eV": 2.03, "direct_absorption_at_589_nm_per_μm": 17, "efficiency_of_an_ideal_solar_cell_0.5_μm_thick_by_direct_absorption_percent": 10.8}, "ground_state": {"method": "r²SCAN+rVV10", "program": "dft", "energy_above_hull_meV_per_atom": 0, "magnetic_order": "none"}, "notes_on_the_results": {"notes": ["Every transition is moved up by 0.44 eV, which makes the least direct gap 1.87 eV, as in HSE06. The band gap in HSE06 is 1.03 eV, and without phonons nothing is absorbed between the two.", "The transition across r²SCAN+rVV10's least direct gap, at a point near k = (0.54, −0.17, 0.22), is forbidden or nearly so: its Kane energy 2|p|²/m is under 0.01 eV. The first transition at that point whose mean Kane energy is 1 eV or more lies 0.66 eV higher.", "The polarisations' onsets lie close together: their spread, from where one reaches 1 per μm to where all do, is 0.03 eV.", "Up to 9 eV, the mean ε₂, smoothed, has peaks of 19 at 2.7 eV, 10 at 6.2 eV and 5.4 at 8.5 eV.", "Light of 589 nm lies above the direct gap, so the index there is the real part of a complex one, which we haven't tested and which can change fast with the wavelength. The mean index rises by 0.0207 from 656 to 486 nm, for an Abbe number of 172.1, which doesn't count, since the crystal absorbs at or near those wavelengths.", "Sunlight (AM1.5G) offers 46.8 mA/cm² above the band gap of 1.03 eV, of which a film 500 nm thick on a mirror, with no reflection at its front, absorbs 16.5 by direct transitions. With only the radiative loss of a perfect absorber with that gap, a film's efficiency would be 10.8%. With so indirect a gap a real film also absorbs with a phonon's help, as silicon does, and could be far more efficient.", "Spin–orbit coupling, which is left out, narrows the least direct gap by 0.13 eV, and may move the onsets by as much.", "The remaining notes are on the crystal's structure and ground state.", "At its size, the gap in r²SCAN+rVV10 is typically 20 to 40% too narrow, by our tests, and can be under half the real one."]}, "run_times": {"this_property": ["HSE06 single point with band energies (9 atoms, 80 k-points, bands at 5 k-points): 39 s on 16 vCPUs (AMD EPYC).", "r²SCAN+rVV10 single point with independent-particle optics, 2 runs (9 atoms, 150 k-points): 27 s (1 k-point for the optics, 30 empty bands) and 8.2 min (58 empty bands) on 4 vCPUs (AMD EPYC).", "Together these used 45 vCPU-minutes."]}}